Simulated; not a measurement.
{"formula": "SrB2Se4", "space_group": "Cc", "property": "elastic stiffness", "method": {"name": "r²SCAN, from the stresses under strains of about 1% with the atoms relaxed, at 0 K", "program": "dft", "known_error": "In our tests of r²SCAN on semiconductors and insulators without moments, the bulk modulus was typically 6% from the measured one (167 crystals), and the shear modulus 4%, mostly too high (57)."}, "notes": ["The constants are the independent ones, in Voigt's notation, with x along a and y in the plane of a and b.", "The first three moduli are a polycrystal's, as Hill's means of Reuss's and Voigt's bounds, and they give the sound speeds and the Debye temperature. The hydrostatic bulk modulus is a single crystal's, in the limit of zero pressure. The minimum conductivity is Cahill's estimate of what vibrations alone would carry in the same solid fully disordered, at high temperature, and isn't the crystal's.", "An elastically stable crystal can still have unstable vibrations.", "The remaining notes are on the crystal's structure and ground state.", "The gap in r²SCAN is typically 20 to 30% too narrow, by our tests."], "caution": "The crystal's structure or ground state is in some doubt; see the notes after the results.", "structure": {"cell": {"a": 6.882, "b": 16.039, "c": 6.402, "beta": 110.77}, "sites": [["Sr", "4a", 0, 0.1579, 0], ["B", "4a", 0.0813, 0.4809, 0.8848], ["B", "4a", 0.3051, 0.1376, 0.5591], ["Se", "4a", 0.0969, 0.2232, 0.4978], ["Se", "4a", 0.2732, 0.4929, 0.7064], ["Se", "4a", 0.3168, 0.0556, 0.7849], ["Se", "4a", 0.4714, 0.1403, 0.3676]], "relaxed_in": "r²SCAN", "starting_structure": "a calculated one from the Open Quantum Materials Database"}, "values": {"bulk_modulus_GPa": 31.2, "shear_modulus_GPa": 16.1, "young_modulus_GPa": 41.2, "poisson_ratio": 0.28, "elastically_stable": true, "elastic_constants_GPa": {"C11": 43.5, "C12": 23.2, "C13": 20.0, "C22": 45.5, "C23": 24.0, "C33": 72.6, "C44": 25.1, "C55": 18.6, "C66": 13.0, "C15": -2.9, "C25": -2.1, "C35": -17.6, "C46": -1.6}, "density_g_per_cm3": 4.27, "hydrostatic_bulk_modulus_GPa": 29.6, "bulk_modulus_bounds_GPa": [29.6, 32.9], "shear_modulus_bounds_GPa": [14.5, 17.6], "universal_anisotropy_index": 1.2, "bulk_over_shear_modulus": 1.94, "young_moduli_along_x_y_z_GPa": [30.7, 29.7, 44.0], "linear_compressibilities_along_x_y_z_per_TPa": [13.9, 10.5, 9.47], "longitudinal_sound_speed_km_per_s": 3.51, "transverse_sound_speed_km_per_s": 1.94, "mean_sound_speed_km_per_s": 2.16, "debye_temperature_K": 224, "minimum_lattice_thermal_conductivity_W_per_m_K": 0.5}, "ground_state": {"method": "r²SCAN", "program": "dft", "energy_above_hull_meV_per_atom": 35, "magnetic_order": "none"}, "notes_on_the_results": {"notes": ["The remaining notes are on the crystal's structure and ground state.", "Another structure of this formula, one from our own calculations in space group Cccm, lies 26 meV per atom below the crystal."]}, "run_times": {"this_property": ["r²SCAN relaxation in a fixed cell for the elastic constants, 9 runs (14 atoms, 60 k-points): from 18 s (4 steps) to 41 s (7 steps) on 16 vCPUs (AMD EPYC), summing to 4.2 min."]}}